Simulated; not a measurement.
{"formula": "Rb4KF6", "space_group": "R-3c", "property": "relaxed structure and formation energy", "method": {"name": "r²SCAN", "program": "dft", "known_error": "On oxides and halides in our tests, it missed measured formation enthalpies by 0.07 eV per atom and volumes by 1% on average. Its competing phases and elements may have used any of our builds. Put on one zero, their energies agreed within 0.13 meV per atom in nine of ten, but about one magnetic run in fifty ended in another state."}, "notes": ["A learned potential took the relaxation's first steps, and DFT finished it. No distortion of lower symmetry was looked for, except any that an order of spins or orbitals brings, so the crystal may be unstable against one.", "The hull is built from a list of measured and predicted phases of these elements, in the same method. Most of those were relaxed by a learned potential and then loosely by DFT, which in a few left the potential's cell as it was.", "The states at the Fermi level are averaged over about 0.1 eV.", "A label such as Rb1 counts that element's sites, in the structure's order.", "The formation energy is relative to bcc Rb, bcc K and F₂ molecules.", "Our list of phases has no other structure of this formula, so none was compared.", "r²SCAN can give a metal moments that are too large, or that the real one lacks, and can choose the wrong order."], "caution": "Some of these results are doubtful; see the notes after them.", "values": {"formation_energy_eV_per_atom": -2.588, "energy_above_hull_meV_per_atom": 66, "cohesive_energy_eV_per_atom": 3.42, "band_gap_eV": 0.0, "states_at_fermi_level_per_eV_per_atom": 1.07, "unenhanced_sommerfeld_coefficient_mJ_per_K2_per_mol_of_atoms": 2.53, "density_g_per_cm3": 3.56, "volume_Å3_per_atom": 21.02, "magnetic_order": "ferromagnetic", "kind_of_order_is_decided_in_this_method": false, "net_moment_μB_per_formula_unit": 1.0, "dimensions_of_bonding": 3, "is_polar": false, "nearest_neighbours_Å": {"K–F": 2.54, "Rb–F": 2.78}, "neighbours": {"Rb1": "6 F at 2.79 Å [RbF₆ trigonal prism]", "Rb2": "8 F at 2.78 to 3.03 Å", "K": "6 F at 2.54 Å [KF₆ octahedron]", "F": "1 K at 2.54 Å and 5 Rb at 2.78 to 3.03 Å"}, "shortest_distances_of_other_pairs_Å": {"Rb–K": 3.43}, "lowest_mixture_of_other_formulas": [{"formula": "RbF", "space_group": "Fm-3m", "share_of_atoms": 0.545, "formation_energy_eV_per_atom": -2.87, "structure_is_from": "the Materials Project"}, {"formula": "RbF2", "space_group": "I4/mmm", "share_of_atoms": 0.273, "formation_energy_eV_per_atom": -2.038, "structure_is_from": "Alexandria"}, {"formula": "KF", "space_group": "Fm-3m", "share_of_atoms": 0.182, "formation_energy_eV_per_atom": -2.929, "structure_is_from": "the Materials Project"}], "energy_above_that_mixture_meV_per_atom": 66}, "structure": {"cell": {"a": 10.797, "c": 13.74}, "sites": [["Rb", "6a", 0, 0, 0.25], ["Rb", "18e", 0.3736, 0, 0.25], ["K", "6b", 0, 0, 0], ["F", "36f", 0.0195, 0.1971, 0.3894]], "relaxed_in": "r²SCAN", "before_relaxation": {"source": "a calculated one from the Alexandria database", "space_group": "R-3c", "cell": {"a": 11.091, "c": 13.985}, "sites": [["Rb", "6a", 0, 0, 0.25], ["Rb", "18e", 0.3698, 0, 0.25], ["K", "6b", 0, 0, 0], ["F", "36f", 0.014, 0.1923, 0.3883]]}}, "notes_on_the_results": {"notes": ["The relaxed crystal is itself among the listed phases, one from Alexandria.", "The magnetic order is undecided, since the lowest states are too close to rank with confidence.", "Its Fermi level lies less than 0.1 eV below a gap of about 6.7 eV, with 2 holes between them for every 22 atoms. The crystal's carriers and moments are those of holes in its anions' p bands. A functional without exact exchange spreads such holes too far, and so can a hybrid on the same symmetric structure. A real crystal would probably trap them, on single anions or in bonds between two, and not be a magnetic metal."]}, "run_times": {"relaxation_and_ground_state": ["The learned potential PET-MAD, first guess at the structure, which DFT may not use (22 atoms): 15 s on 4 vCPUs (AMD EPYC).", "r²SCAN single point, 2 runs (22 atoms): 13 s (54 k-points, light settings) and 21 s (3×3×3 k-mesh, spin-polarised) on 4 vCPUs (Intel Xeon).", "r²SCAN single point, 44 runs (spin-polarised): from 5 s (22 atoms, 54 k-points, light settings) to 2.5 min (22 atoms, 200 k-points) on 16 vCPUs, summing to 30 min.", "r²SCAN relaxation (22 atoms, 108 k-points, spin-polarised, 5 steps): 26 s on 16 vCPUs (Intel Xeon).", "r²SCAN single point with band energies, 2 runs (22 atoms, 200 k-points, spin-polarised): 32 s (bands at 3 k-points) and 34 s (bands at 69 k-points) on 16 vCPUs (Intel Xeon).", "Together these used 8.6 vCPU-hours."]}}